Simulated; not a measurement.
{"formula": "Rb2ThMo3O12", "space_group": "C2/c", "property": "relaxed structure and formation energy", "method": {"name": "r²SCAN", "program": "our DFT code", "known_error": "On oxides and halides in our tests, it missed measured formation enthalpies by 0.07 eV per atom and volumes by 1% on average. Its competing phases and elements may have used one too. Put on one zero, their energies agreed within 0.13 meV per atom in nine of ten, but about one magnetic run in fifty ended in another state."}, "notes": ["A learned potential took the relaxation's first steps, and DFT finished it. No distortion of lower symmetry was looked for, except any that an order of spins or orbitals brings, so the crystal may be unstable against one.", "The values with spin–orbit coupling rest on a further run, with no atom moved. All the others leave it out. In our tests on ThN and ThTe, the coupling raised the formation energy by 0.01 eV per atom in our DFT code, but by 0.06 and 0.03 in VASP.", "The hull is built from a list of measured and predicted phases of these elements, in the same method. Most of those were relaxed by a learned potential and then loosely by DFT, which in a few left the potential's cell as it was.", "In our tests the cohesive energies of 22 transition metals missed by 0.4 eV per atom on average, and a compound carries its elements' errors in proportion.", "In our tests the cohesive energies of Th to Cm missed by up to 1 eV per atom.", "A label such as Mo1 counts that element's sites, in the structure's order.", "The formation energy is relative to bcc Rb, fcc Th, bcc Mo and O₂ molecules.", "Our list of phases has no other structure of this formula, so none was compared.", "Thorium has no stable isotope, so this crystal is radioactive.", "In a wide-gap oxide of Ti, V, Nb, Ta, Mo or W, the gap in r²SCAN is typically 0 to 15% below the measured edge of absorption, by our tests."], "values": {"formation_energy_eV_per_atom": -2.562, "energy_above_hull_meV_per_atom": 0, "cohesive_energy_eV_per_atom": 5.81, "band_gap_eV": 4.0, "gap_is_direct": true, "least_direct_gap_eV": 4.0, "density_g_per_cm3": 4.93, "volume_Å3_per_atom": 16.53, "magnetic_order": "none", "formation_energy_with_spin_orbit_eV_per_atom": -2.562, "band_gap_with_spin_orbit_eV": 3.99, "least_direct_gap_with_spin_orbit_eV": 3.99, "dimensions_of_bonding": 3, "is_polar": false, "nearest_neighbours_Å": {"Mo–O": 1.71, "Th–O": 2.33, "Rb–O": 2.85}, "neighbours": {"Rb": "9 O (8 at 2.85 to 3.11 and 1 at 3.57 Å) [2 more O at 4.20 Å]", "Th": "8 O at 2.33 to 2.57 Å [ThO₈ triangular dodecahedron]", "Mo1 and Mo2": "4 O at 1.71 to 1.89 Å [MoO₄ tetrahedron, uneven bonds, angles 104 to 119°]", "O1 and O4": "1 Mo at 1.80 to 1.82 Å, 1 Th at 2.33 to 2.39 Å and 1 Rb at 2.91 to 3.11 Å", "O2": "1 Mo at 1.89 Å and 2 Th at 2.45 and 2.57 Å", "O3": "1 Mo at 1.73 Å and 3 Rb (1 at 2.91, 1 at 2.98 and 1 at 3.57 Å)", "O5 and O6": "1 Mo at 1.71 to 1.74 Å and 2 Rb at 2.85 to 3.11 Å"}, "shortest_distances_of_other_pairs_Å": {"Mo–Mo": 3.75, "Th–Mo": 3.76, "Rb–Mo": 3.9}, "lowest_mixture_of_other_formulas": [{"formula": "Rb4ThMo4O16", "space_group": "C2/c", "share_of_atoms": 0.694, "formation_energy_eV_per_atom": -2.491, "structure_is_from": "the Materials Project"}, {"formula": "ThMo2O8", "space_group": "Pbca", "share_of_atoms": 0.306, "formation_energy_eV_per_atom": -2.703, "structure_is_from": "the Materials Project"}], "energy_above_that_mixture_meV_per_atom": -6}, "measured": ["Measured at an unlisted temperature: a = 18.158 Å, b = 12.509 Å, c = 5.388 Å and β = 105.06° (Xiao et al., Inorganic Chemistry, 2014; COD 4337664). The relaxed volume is 0.7% larger. In the measured cell, the relaxed fractional coordinates put every atom within 0.07 Å of its measured place.", "Measured on Rb2Th(MoO4)3 (monoclinic): density 4.99 g/cm³ (single crystal).", "Measured: volume 16.41 Å³/atom (293 K, diffraction)."], "structure": {"cell": {"a": 18.274, "b": 12.514, "c": 5.38, "beta": 104.75}, "sites": [["Rb", "8f", 0.1676, 0.122, 0.4299], ["Th", "4e", 0, 0.3754, 0.25], ["Mo", "4e", 0, 0.8476, 0.25], ["Mo", "8f", 0.1518, 0.3958, 0.8938], ["O", "8f", 0.0392, 0.2338, 0.5345], ["O", "8f", 0.0713, 0.4603, 0.6476], ["O", "8f", 0.0723, 0.072, 0.9211], ["O", "8f", 0.1056, 0.3203, 0.0951], ["O", "8f", 0.2017, 0.3071, 0.7581], ["O", "8f", 0.2148, 0.4777, 0.1068]], "relaxed_in": "r²SCAN", "before_relaxation": {"source": "a measured one from the Crystallography Open Database", "space_group": "C2/c", "cell": {"a": 18.158, "b": 12.509, "c": 5.388, "beta": 105.06}, "sites": [["Rb", "8f", 0.1663, 0.1227, 0.4295], ["Th", "4e", 0, 0.3774, 0.25], ["Mo", "4e", 0, 0.8465, 0.25], ["Mo", "8f", 0.1523, 0.3942, 0.8962], ["O", "8f", 0.0392, 0.2348, 0.5366], ["O", "8f", 0.072, 0.4609, 0.6489], ["O", "8f", 0.073, 0.0727, 0.9197], ["O", "8f", 0.107, 0.3195, 0.1005], ["O", "8f", 0.2018, 0.3066, 0.7584], ["O", "8f", 0.2172, 0.476, 0.1017]]}}, "notes_on_the_results": {"notes": ["Through its 8 O, Th shares edges with 2 Th, and corners with 8 Mo. Through its 4 O, Mo1 shares corners with 2 Th. Through its 4 O, Mo2 shares corners with 3 Th. That count leaves out Rb.", "The relaxed crystal is itself among the listed phases, one from the Materials Project, and the Materials Project or the COD lists a sample in its space group.", "No moments survive from a start with parallel spins.", "The band gap is direct, at the zone-boundary point k = (0.5, 0.5, 0). The conduction bands are as low at Γ, to within 0.01 eV. Here k is in the reciprocal axes of the conventional cell."]}, "run_times": {"relaxation_and_ground_state": ["The learned potential PET-MAD, first guess at the structure, which DFT may not use (36 atoms): 19 s on 4 vCPUs (AMD EPYC).", "Our DFT code, r²SCAN single point, 2 runs (36 atoms): 13 s (16 k-points, spin-polarised) and 16 s (60 k-points) on 16 vCPUs (AMD EPYC).", "Our DFT code, r²SCAN single point (36 atoms, 12 k-points): 22 s on 4 vCPUs (AMD EPYC).", "Our DFT code, r²SCAN relaxation (36 atoms, 16 k-points, 7 steps): 20 s on 16 vCPUs (AMD EPYC).", "Our DFT code, r²SCAN single point with band energies, 2 runs (36 atoms, 16 k-points): 15 s (bands at 22 k-points) and 16 s (bands at 35 k-points) on 16 vCPUs (AMD EPYC).", "Our DFT code, r²SCAN+SOC single point with band energies (36 atoms, 12 k-points, bands at 9 k-points): 28 s on 16 vCPUs (AMD EPYC).", "Together these used 32 vCPU-minutes."]}}